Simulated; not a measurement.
{"formula": "Tl3FeCl6", "space_group": "Cmc2_1", "property": "relaxed structure and formation energy", "method": {"name": "r²SCAN+U+rVV10 (U = 2.5 eV on Fe)", "program": "our DFT code", "known_error": "On oxides and halides with a U in our tests, it missed measured formation enthalpies by 0.03 eV per atom and volumes by 2% on average. Its competing phases and elements may have used any of our builds. Put on one zero, their energies agreed within 0.13 meV per atom in nine of ten, but about one magnetic run in fifty ended in another state."}, "notes": ["A learned potential took the relaxation's first steps, and DFT finished it. No distortion of lower symmetry was looked for, except any that an order of spins or orbitals brings, so the crystal may be unstable against one.", "The values with spin–orbit coupling rest on a further run, with no atom moved and the spins started along c. All the others leave it out. In our tests on six compounds, our DFT code and VASP differed by 0.01 eV per atom on average in the coupling's effect on the formation energy.", "The hull is built from a list of measured and predicted phases of these elements, in the same method. Most of those were relaxed by a learned potential and then loosely by DFT, which in a few left the potential's cell as it was.", "The energies of the metals with a U, and of O₂, F₂ and Cl₂, each have a shift that is fitted to measured formation enthalpies.", "A label such as Tl1 counts that element's sites, in the structure's order.", "The formation energy is relative to hcp Tl, Fe's fitted energy and Cl₂'s fitted energy.", "Our list of phases has no other structure of this formula, so none was compared.", "Its gap is called direct or indirect in the zone of the magnetic cell, which is twice as large as the crystal's primitive cell and folds its bands.", "In our tests on five chlorides and bromides, the gap in r²SCAN with a U was up to 1.5 eV too narrow.", "r²SCAN+U+rVV10 can choose the wrong magnetic order, or give one to a crystal that really has none."], "caution": "Some of these results are doubtful; see the notes after them.", "values": {"formation_energy_eV_per_atom": -1.088, "energy_above_hull_meV_per_atom": 67, "band_gap_eV": 1.65, "gap_is_direct": false, "least_direct_gap_eV": 1.67, "density_g_per_cm3": 4.55, "volume_Å3_per_atom": 32.21, "magnetic_order": "antiferromagnetic", "kind_of_order_is_decided_in_this_method": true, "net_moment_μB_per_formula_unit": 0.0, "formation_energy_with_spin_orbit_eV_per_atom": -1.036, "band_gap_with_spin_orbit_eV": 1.66, "dimensions_of_bonding": 3, "is_polar": true, "nearest_neighbours_Å": {"Fe–Cl": 2.19, "Tl–Cl": 2.88}, "neighbours": {"Tl1": "7 Cl (4 at 3.08, 1 at 3.40 and 2 at 3.56 Å)", "Tl2": "5 Cl at 2.88 to 3.43 Å [2 more Cl at 3.58 to 3.59 Å]", "Fe": "4 Cl (1 at 2.19, 2 at 2.21 and 1 at 2.23 Å) [FeCl₄ tetrahedron]", "Cl1": "1 Fe at 2.19 Å and 1 Tl at 3.40 Å (Fe–Cl–Tl 143°)", "Cl2": "1 Fe at 2.23 Å and 2 Tl at 3.28 Å", "Cl3": "1 Fe at 2.21 Å and 3 Tl (1 at 3.24, 1 at 3.43 and 1 at 3.56 Å)", "Cl4": "4 Tl (1 at 2.88, 1 at 2.93 and 2 at 3.08 Å)"}, "shortest_distances_of_other_pairs_Å": {"Tl–Tl": 3.95}, "lowest_mixture_of_other_formulas": [{"formula": "Tl2Cl3", "space_group": "Pnma", "share_of_atoms": 0.5, "formation_energy_eV_per_atom": -1.08, "structure_is_from": "the Materials Project"}, {"formula": "TlFeCl3", "space_group": "Pnma", "share_of_atoms": 0.5, "formation_energy_eV_per_atom": -1.23, "structure_is_by_analogy": true}], "energy_above_that_mixture_meV_per_atom": 67}, "structure": {"cell": {"a": 11.021, "b": 15.642, "c": 7.473}, "sites": [["Tl", "4a", 0, 0.0999, 0], ["Tl", "8b", 0.1791, 0.4055, 0.0252], ["Fe", "4a", 0, 0.2941, 0.5841], ["Cl", "4a", 0, 0.2647, 0.2977], ["Cl", "4a", 0, 0.4349, 0.6296], ["Cl", "8b", 0.1635, 0.2431, 0.7186], ["Cl", "8b", 0.1701, 0.009, 0.2655]], "relaxed_in": "r²SCAN+U+rVV10 (U = 2.5 eV on Fe)", "before_relaxation": {"source": "a calculated one from the Alexandria database", "space_group": "Cmc2_1", "cell": {"a": 12.107, "b": 15.774, "c": 7.683}, "sites": [["Tl", "4a", 0, 0.0959, 0], ["Tl", "8b", 0.1996, 0.4064, 0.0265], ["Fe", "4a", 0, 0.3088, 0.5881], ["Cl", "4a", 0, 0.2951, 0.3033], ["Cl", "4a", 0, 0.4446, 0.668], ["Cl", "8b", 0.148, 0.2492, 0.7055], ["Cl", "8b", 0.1594, 0.009, 0.2657]]}}, "notes_on_the_results": {"notes": ["The crystal's relaxation moved far from the starting structure.", "Through its 7 Cl, Tl1 shares edges with 6 Tl and 1 Fe, and corners with 4 Tl and 1 Fe. Through its 5 Cl, Tl2 shares edges with 2 Tl, and corners with 7 Tl (Tl–Cl–Tl 74 to 143°) and 3 Fe. Through its 4 Cl, Fe shares an edge with 1 Tl, and corners with 7 Tl.", "The crystal's strongest bonds, judged by their lengths, formed chains before its relaxation, and now form a three-dimensional network. A bond that joins them, Tl–Cl, has shortened from 3.54 to 3.28 Å.", "Occupations of the d shells' natural orbitals, out of 1 for each spin, with U = 2.5 eV on Fe: Fe, majority 1.00 × 4, 0.99 and minority 0.24 × 3, 0.13 × 2."]}, "run_times": {"relaxation_and_ground_state": ["The learned potential PET-OMat, first guess at the structure, which DFT may not use (20 atoms): 8 s on 4 vCPUs (AMD EPYC).", "Our DFT code, r²SCAN+U+rVV10 single point, 17 runs: from 16 s (20 atoms, 12 k-points, light settings) to 94 s (20 atoms, 3×3×3 k-mesh, spin-polarised) on 4 vCPUs, summing to 15 min.", "Our DFT code, r²SCAN+U+rVV10 relaxation (20 atoms, 3×3×3 k-mesh, spin-polarised, 9 steps): 1.9 min on 4 vCPUs (AMD EPYC 9R45).", "Our DFT code, r²SCAN+U+rVV10 relaxation, 2 runs (spin-polarised, 2 steps): 27 s (20 atoms, 3×3×3 k-mesh) and 35 s (40 atoms, 36 k-points) on 16 vCPUs.", "Our DFT code, r²SCAN+U+rVV10 relaxation, 2 runs (20 atoms, spin-polarised, 2 steps): 4 s (75 k-points) and 5 s (72 k-points) on one H100 GPU.", "Our DFT code, r²SCAN+U+rVV10 single point with band energies, 2 runs (40 atoms, 36 k-points, spin-polarised): 2.0 min (bands at 29 k-points) and 2.1 min (bands at 42 k-points) on 16 vCPUs (AMD EPYC).", "Our DFT code, r²SCAN+U+rVV10 single point with band energies (40 atoms, 6 k-points, bands at 11 k-points, spin-polarised): 2.4 min on 4 vCPUs (Intel Xeon 6975P-C).", "Our DFT code, r²SCAN+U+rVV10+SOC single point with band energies (40 atoms, 6 k-points, bands at 11 k-points): 1.8 min on 16 vCPUs (Intel Xeon 6975P-C).", "Together these used 3.2 vCPU-hours and 9 s of an H100."]}}